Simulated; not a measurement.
{"formula": "Ba2SiO4", "space_group": "Pnma", "property": "core-level binding energy in X-ray photoemission", "of": {"line": "O 1s"}, "method": {"name": "HSE06 without the valence electrons' spin–orbit coupling, with a core electron taken out of one atom in a supercell of 56 atoms, and the valence electrons relaxed (ΔSCF)", "program": "dft", "known_error": "In our tests without moments, this calculation in HSE06 missed 25 measured lines of B to Ti by 0.45 eV on average, mostly on the low side."}, "notes": ["The hole leaves the supercell charged. The DFT code adds 0.63 eV for its periodic images, with the electrons' permittivity of 3.3 to 3.4 that it gives in r²SCAN.", "Counted from the valence band's top, an energy tells as much of that top as of the atom's charge, and a spectrum that is counted from the Fermi level would lie higher.", "The sites of O are numbered as the structure lists them, and a value without a site is the mean over its atoms.", "The energies are the calculation's own, with no measured line to set their scale. In the supercell, the DFT code's search for a lower state of the electrons was off. Satellites, vibrations and surfaces are left out.", "The remaining notes are on the crystal's structure and ground state.", "The gap in r²SCAN is typically 20 to 30% too narrow, by our tests."], "structure": {"cell": {"a": 7.521, "b": 5.802, "c": 10.257}, "sites": [["Ba", "4c", 0.0086, 0.25, 0.1943], ["Ba", "4c", 0.3389, 0.25, 0.9155], ["Si", "4c", 0.272, 0.25, 0.5794], ["O", "4c", 0.1941, 0.25, 0.4291], ["O", "4c", 0.4885, 0.25, 0.584], ["O", "8d", 0.1929, 0.0189, 0.6498]], "relaxed_in": "r²SCAN", "starting_structure": "a calculated one from the Materials Project"}, "values": {"binding_energy_from_the_valence_band_top_eV": 526.57, "binding_energy_from_the_valence_band_top_by_site_eV": {"O1": 526.66, "O2": 526.46, "O3": 526.58}, "counted_from": "the valence band's top"}, "ground_state": {"method": "r²SCAN", "program": "dft", "energy_above_hull_meV_per_atom": 0, "magnetic_order": "none"}, "notes_on_the_results": {"notes": ["The same calculation in plain r²SCAN gives a mean of 528.04 eV. Part of that difference is the core's own, and alike in all of the element's crystals."]}, "run_times": {"this_property": ["HSE06 single point (28 atoms, 16 k-points): 28 s on 16 vCPUs (AMD EPYC).", "r²SCAN DFPT permittivity and Born charges with their ground state (28 atoms, 24 k-points, 24-point k-mesh for the density and further k-points of its own for the field's response): 16 s on 16 vCPUs (AMD EPYC).", "pydefect, image-charge correction: 2 s on 4 vCPUs (AMD EPYC).", "HSE06 ΔSCF core-level binding energy from a ground state and a spin-polarised core-hole run, 3 runs (56 atoms, 8 k-points): 10 to 16 min each on 32 vCPUs (AMD EPYC), summing to 39 min.", "r²SCAN single point (28 atoms, 16 k-points): 15 s on 4 vCPUs (AMD EPYC).", "r²SCAN ΔSCF core-level binding energy from a ground state and a spin-polarised core-hole run, 3 runs (56 atoms, 8 k-points): 35 to 74 s each on 16 vCPUs (AMD EPYC), summing to 2.5 min.", "Together these used 21 vCPU-hours."]}}